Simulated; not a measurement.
{"formula": "AgPb3Br6Cl2", "space_group": "C2/m", "property": "magnetic ground state among collinear orders", "method": {"name": "r²SCAN+rVV10", "program": "dft", "known_error": "On oxides and halides that come out as metals without a U in our tests, it told rightly whether a magnet has a net moment or is an antiferromagnet in 25 of 44, and gave moments to 32 of 38 that have no magnetic order. Its competing phases and elements may have used any of our builds. Put on one zero, their energies agreed within 0.13 meV per atom in nine of ten, but about one magnetic run in fifty ended in another state."}, "notes": ["The moments are spins alone, and a site's is that within a sphere whose radius is about 0.4 of its atom's shortest bond.", "A label such as Br1 counts that element's sites, in the structure's order.", "The values with spin–orbit coupling rest on a further run, with no atom moved and the spins started along c. All the others leave it out.", "Without a U, r²SCAN+rVV10 can turn an insulating oxide or halide with moments into a metal.", "r²SCAN+rVV10 can give a metal moments that are too large, or that the real one lacks, and can choose the wrong order."], "caution": "Some of these results are doubtful; see the notes after them.", "structure": {"cell": {"a": 14.326, "b": 8.513, "c": 6.432, "beta": 92.23}, "sites": [["Ag", "2a", 0, 0, 0], ["Pb", "2d", 0, 0.5, 0.5], ["Pb", "4e", 0.25, 0.25, 0], ["Br", "4i", 0.1437, 0, 0.7522], ["Br", "8j", 0.0797, 0.2415, 0.2532], ["Cl", "4i", 0.3255, 0, 0.2609]], "relaxed_in": "r²SCAN+rVV10", "starting_structure": "a calculated one from the Alexandria database"}, "values": {"magnetic_order": "ferromagnetic", "kind_of_order_is_decided_in_this_method": false, "net_moment_μB_per_formula_unit": 0.97, "magnetisation_T": 0.029, "site_moments_μB": {"Ag": 0.26, "Br1": 0.11, "Br2": 0.08}, "spin_polarisation_at_fermi_level_percent": -47, "with_spin_orbit": {"sizes_of_spin_moments_μB": {"Ag": 0.24}, "net_spin_moment_μB_per_formula_unit": 0.92}, "without_it_on_the_same_k_points": {"sizes_of_spin_moments_μB": {"Ag": 0.26}, "net_spin_moment_μB_per_formula_unit": 0.98}, "list_of_orders": [{"order": "spins opposed in all of the Ag–Ag pairs at 6.43 Å and half at 8.33 Å", "energy_meV_per_magnetic_atom": -1.3}, {"order": "parallel spins", "energy_meV_per_magnetic_atom": 0}, {"order": "spins opposed in none of the Ag–Ag pairs at 6.43 Å and all at 8.33 Å", "energy_meV_per_magnetic_atom": 2.7}, {"order": "spins opposed in all of the Ag–Ag pairs at 6.43 Å and all at 8.33 Å", "energy_meV_per_magnetic_atom": 7.7}]}, "ground_state": {"method": "r²SCAN+rVV10", "program": "dft", "energy_above_hull_meV_per_atom": 88}, "notes_on_the_results": {"notes": ["By their coarse meshes of k-points, the list's energies can be several meV off.", "The polarisation is averaged over about 0.1 eV, and is negative since it favours the minority spin.", "The magnetic order is undecided, since the lowest states are too close to rank with confidence. One of them has opposed spins and no net moment, and the values are for another.", "This is the lowest state found from seven collinear starts. The list's distances and energies, per Ag, are from rougher runs with fewer k-points, on the structure relaxed from parallel spins. With the full k-points, and relaxed only where that promised a gain, the best other state lies 1.3 meV per Ag higher. The list leaves out further states, from +9.3 up.", "The ground state's Fermi level lies about 0.4 eV below a gap of about 2.8 eV, with 1 hole between them for every 12 atoms. The majority spin has a gap of 3.11 eV, with the Fermi level within 0.05 eV of its lower edge."]}}